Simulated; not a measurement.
{"formula": "AcAgTeSe", "space_group": "R-3m", "property": "orbital make-up of the electronic states", "method": {"name": "r²SCAN+rVV10, with Löwdin's projections of the states", "program": "our DFT code", "known_error": "In our tests on 61 crystals, our DFT code and VASP agreed within 0.05 eV on a centre and 1 point on a share nine times in ten, but another choice of orbitals often changes a share by 10 to 60% of itself, and typically moves a centre by 0.1 eV, or by 0.3 for an early metal's d and 0.7 for a metal's p."}, "notes": ["Our DFT code projects the states on free atoms' orbitals, made orthogonal by Löwdin's method, and our own script averages over energy, so counts and shares are approximate.", "A shell's centre is the mean energy of the middle 80% of its filled states, over all its element's atoms, and its marks are the means around their 10% and 90% points. Its count includes its share of the bonds, so a formally empty shell has one too.", "Energies are from the valence-band top, and states are counted down to −12 eV, or −17 for Ac 6d, Te 5s, Te 5p and Se 4p. A shell may have gaps between its marks, so its centre is a mean and needn't be a level. Weight in a distant band can pull a mark far out, and the centre too.", "The shares of the highest filled and the lowest empty state are means over any states that are degenerate with them. Those within 0.3 eV can differ, since a flatter band nearby can outweigh that state.", "The d shell of Ac is wide enough to take in part of the neighbours' states, so its weight in the filled states can be too high.", "The f shell of Ac is empty in the free atom, so its count is mixed in from other states, and its weight in the filled states depends much on the projection.", "r²SCAN puts the empty f levels of Ac too low, so their share of the lowest empty states can be too high.", "These states are calculated without spin–orbit coupling, which would split Se 4p and Te 5p.", "The remaining notes are on the crystal's structure and ground state.", "r²SCAN+rVV10 puts Cu's and Ag's filled d levels too high, so such a compound's gap is typically 0.6 to 1.1 eV too narrow, and can close.", "With spin–orbit coupling a gap in r²SCAN+rVV10 is usually too narrow, so it needn't be nearer the real one than the gap without."], "caution": "Some of these results are doubtful; see the notes after them.", "structure": {"cell": {"a": 4.899, "c": 35.974}, "sites": [["Ag", "6c", 0, 0, 0.1972], ["Ac", "6c", 0, 0, 0.3913], ["Te", "6c", 0, 0, 0.1163], ["Se", "6c", 0, 0, 0.3028]], "relaxed_in": "r²SCAN+rVV10", "starting_structure": "a calculated one from the Alexandria database"}, "values": {"filled_shells": {"Ag 4d": {"electrons_per_atom": 9.9, "centre_eV": -3.62, "lower_mark_eV": -4.2, "upper_mark_eV": -2.2}, "Ac 6d": {"electrons_per_atom": 1.9, "centre_eV": null, "lower_mark_eV": null, "upper_mark_eV": -0.9}, "Ac 5f": {"electrons_per_atom": 0.5, "centre_eV": -2.51, "lower_mark_eV": -10.2, "upper_mark_eV": -0.4}, "Te 5s": {"electrons_per_atom": 1.7, "centre_eV": -10.66, "lower_mark_eV": -10.9, "upper_mark_eV": -8.8}, "Te 5p": {"electrons_per_atom": 4.7, "centre_eV": -2.19, "lower_mark_eV": -4.2, "upper_mark_eV": -0.4}, "Se 4p": {"electrons_per_atom": 4.5, "centre_eV": -1.94, "lower_mark_eV": -3.5, "upper_mark_eV": -0.7}}, "shares_within_0.3_eV_of_the_valence_band_top_percent": {"Te 5p": 56, "Se 4p": 17, "Ag 4d": 15, "Ac 5f": 6, "Ac 6d": 4, "Te 5s": 1, "the rest": 3}, "shares_within_0.3_eV_of_the_conduction_band_bottom_percent": {"Ac 6d": 19, "Te 5s": 8, "Ac 5f": 5, "Te 5p": 4, "Se 4p": 1, "Ag 4d": 1, "the rest": 62}, "shares_of_the_highest_filled_state_percent": {"Te 5p": 57, "Se 4p": 19, "Ag 4d": 14, "Ac 5f": 6, "Ac 6d": 2, "the rest": 2}, "shares_of_the_lowest_empty_state_percent": {"Ac 6d": 13, "Te 5s": 8, "Ac 5f": 5, "Se 4p": 1, "Ag 4d": 1, "the rest": 71}}, "ground_state": {"method": "r²SCAN+rVV10", "program": "our DFT code", "energy_above_hull_meV_per_atom": 59, "magnetic_order": "none"}, "notes_on_the_results": {"notes": ["Part of Ac 6d lies far down, among the s bands, which pull its lower mark down to −11.4 eV, and can pull its centre too, which comes out at −3.39 eV, so neither is given as a value.", "The rest of the states lies in shells that aren't named, such as most elements' outer s, or in no orbital, as between the atoms. At the conduction-band bottom it is so large that the named shells are a poor description. Most metals' empty p shells aren't projected on, so their neighbours' counts and shares take in part of that weight."]}, "run_times": {"this_property": ["Our DFT code, r²SCAN+rVV10 single point with density of states (8 atoms, 6×6×6 k-mesh, 13×13×13 k-mesh for the density of states): 18 s on 16 vCPUs (AMD EPYC)."]}}